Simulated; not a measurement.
{"formula": "Ca2LaAgSe4", "space_group": "P2/m", "property": "band gap", "method": {"name": "HSE06, without phonons or spin–orbit coupling, but for the values that name the coupling", "program": "dft", "known_error": "In our tests on 80 compounds of Cu or Ag, HSE06 missed the measured gap by 0.35 eV on average, and was usually too narrow."}, "notes": ["HSE06's band edges were sought on its k-mesh, at points where the ground state's bands lie at or near their edges, and where its own levels pointed to a narrower gap. So a place that symmetry doesn't fix is usually taken from those bands, and is only rough.", "Coordinates of k are in the reciprocal axes of the conventional cell."], "structure": {"cell": {"a": 7.123, "b": 4.244, "c": 7.33, "beta": 109.55}, "sites": [["Ag", "1a", 0, 0, 0], ["Ca", "1f", 0, 0.5, 0.5], ["Ca", "1g", 0.5, 0, 0.5], ["La", "1e", 0.5, 0.5, 0], ["Se", "2m", 0.2476, 0, 0.744], ["Se", "2n", 0.2478, 0.5, 0.251]], "relaxed_in": "r²SCAN+rVV10", "starting_structure": "a calculated one from the Alexandria database"}, "values": {"band_gap_eV": 1.76, "gap_type": "indirect", "valence_top_at": "zone-boundary point k = (0.5, 0, 0)", "conduction_bottom_at": "Γ", "least_direct_gap_eV": 2.1, "least_direct_gap_at": "near k = (0.08, 0.04, −0.13)", "band_gap_with_spin_orbit_eV": 1.74}, "ground_state": {"method": "r²SCAN+rVV10", "program": "dft", "energy_above_hull_meV_per_atom": 77, "band_gap_eV": 1.29, "magnetic_order": "none"}, "notes_on_the_results": {"notes": ["The gap with spin–orbit coupling is HSE06's, less the 0.02 eV that the coupling takes from the gap in r²SCAN on this structure."]}, "run_times": {"this_property": ["HSE06 single point with band energies (8 atoms, 80 k-points, bands at 7 k-points): 31 s on 16 vCPUs (AMD EPYC).", "r²SCAN single point, 2 runs (8 atoms): 8 s (48 k-points) and 19 s (200 k-points) on 4 vCPUs (AMD EPYC).", "r²SCAN single point with band energies, 3 runs (8 atoms, 48 k-points): from 13 s (bands at 26 k-points) to 20 s (bands at 115 k-points) on 4 vCPUs (AMD EPYC), summing to 50 s.", "r²SCAN+SOC single point with band energies (8 atoms, 48 k-points, with a search for the band edges over many further k-points): 13 s on 16 vCPUs (AMD EPYC).", "Together these used 17 vCPU-minutes.", "Of these, the runs added for a study of the band edges with spin–orbit coupling (methods run: r²SCAN, r²SCAN+SOC) used 8.6 vCPU-minutes.", "A calculation may also rest on runs that weren't added for it."]}}